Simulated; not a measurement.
{"formula": "B6P", "space_group": "R-3m", "property": "infrared spectrum", "method": {"name": "r²SCAN, from the harmonic vibrations at Γ and the Born charges", "program": "dft", "known_error": "In our tests of r²SCAN on 200 measured infrared and Raman lines of 41 crystals, half of the frequencies were within 1.6% and nine in ten within 7%, soft ones worst, but no intensity was compared with a measurement."}, "notes": ["By symmetry, the optical modes are 5A1g + 7Eg, seen in Raman spectra alone; 4A2u + 6Eu, seen in infrared spectra alone; and 2A1u + 2A2g, seen in neither.", "The lines are at their harmonic, transverse frequencies. Stability away from Γ wasn't calculated. Intensities are areas, averaged over directions and for a mole of the formula as it's written. A relative one has the largest as 100, and is null where symmetry forbids the line. Brackets give the direction of the field that is absorbed. Only the main shares of the kinetic energy are given. A line with no motion named may still stretch bonds.", "The remaining notes are on the crystal's structure and ground state.", "The gap in r²SCAN is typically 20 to 30% too narrow, by our tests."], "caution": "Some of these results are doubtful; see the notes after them.", "structure": {"cell": {"a": 5.98, "c": 11.829}, "sites": [["B", "18h", 0.1046, 0.8954, 0.3826], ["B", "18h", 0.1555, 0.8445, 0.5284], ["P", "6c", 0, 0, 0.0949]], "relaxed_in": "r²SCAN", "starting_structure": "a calculated one from the Materials Project"}, "values": {"infrared_active_lines": 10, "strongest_line_cm-1": 993, "its_intensity_km_per_mol": 50.7, "total_intensity_km_per_mol": 320, "highest_polar_longitudinal_frequency_cm-1": 994, "lines": [{"frequency_cm-1": 342, "symmetry": "A2u (∥ c)", "relative_intensity": 99, "raman_active": false, "kinetic_energy": "P 65%, B 35%"}, {"frequency_cm-1": 376, "symmetry": "Eg", "relative_intensity": null, "raman_active": true, "kinetic_energy": "P 76%, B 24%"}, {"frequency_cm-1": 429, "symmetry": "A2g", "relative_intensity": null, "raman_active": false, "kinetic_energy": "B 100%"}, {"frequency_cm-1": 467, "symmetry": "Eu (⊥ c)", "relative_intensity": 37, "raman_active": false, "kinetic_energy": "B 68%, P 32%"}, {"frequency_cm-1": 474, "symmetry": "A1g", "relative_intensity": null, "raman_active": true, "kinetic_energy": "P 96%"}, {"frequency_cm-1": 506, "symmetry": "Eu (⊥ c)", "relative_intensity": 70, "raman_active": false, "kinetic_energy": "B 84%, P 16%"}, {"frequency_cm-1": 529, "symmetry": "Eg", "relative_intensity": null, "raman_active": true, "kinetic_energy": "B 97%"}, {"frequency_cm-1": 565, "symmetry": "A1u", "relative_intensity": null, "raman_active": false, "kinetic_energy": "B 100%"}, {"frequency_cm-1": 616, "symmetry": "A2u (∥ c)", "relative_intensity": 33, "raman_active": false, "kinetic_energy": "B 100%", "motion": "stretches B–B"}, {"frequency_cm-1": 617, "symmetry": "Eu (⊥ c)", "relative_intensity": 35, "raman_active": false, "kinetic_energy": "B 90%"}, {"frequency_cm-1": 648, "symmetry": "A1g", "relative_intensity": null, "raman_active": true, "kinetic_energy": "B 98%"}, {"frequency_cm-1": 726, "symmetry": "Eg", "relative_intensity": null, "raman_active": true, "kinetic_energy": "B 94%"}, {"frequency_cm-1": 765, "symmetry": "Eg", "relative_intensity": null, "raman_active": true, "kinetic_energy": "B 92%"}, {"frequency_cm-1": 774, "symmetry": "A1g", "relative_intensity": null, "raman_active": true, "kinetic_energy": "B 99%"}, {"frequency_cm-1": 779, "symmetry": "Eu (⊥ c)", "relative_intensity": 83, "raman_active": false, "kinetic_energy": "B 96%"}, {"frequency_cm-1": 813, "symmetry": "Eg", "relative_intensity": null, "raman_active": true, "kinetic_energy": "B 99%"}, {"frequency_cm-1": 820, "symmetry": "A2g", "relative_intensity": null, "raman_active": false, "kinetic_energy": "B 100%"}, {"frequency_cm-1": 824, "symmetry": "Eu (⊥ c)", "relative_intensity": 19, "raman_active": false, "kinetic_energy": "B 99%", "motion": "stretches B–B"}, {"frequency_cm-1": 867, "symmetry": "A1u", "relative_intensity": null, "raman_active": false, "kinetic_energy": "B 100%", "motion": "stretches B–B"}, {"frequency_cm-1": 872, "symmetry": "A2u (∥ c)", "relative_intensity": 90, "raman_active": false, "kinetic_energy": "B 98%", "motion": "stretches B–B"}, {"frequency_cm-1": 935, "symmetry": "A2u (∥ c)", "relative_intensity": 63, "raman_active": false, "kinetic_energy": "B 99%"}, {"frequency_cm-1": 993, "symmetry": "Eu (⊥ c)", "relative_intensity": 100, "raman_active": false, "kinetic_energy": "B 96%", "motion": "stretches B–B"}, {"frequency_cm-1": 999, "symmetry": "Eg", "relative_intensity": null, "raman_active": true, "kinetic_energy": "B 93%", "motion": "stretches B–B"}, {"frequency_cm-1": 1001, "symmetry": "A1g", "relative_intensity": null, "raman_active": true, "kinetic_energy": "B 99%", "motion": "stretches B–B"}, {"frequency_cm-1": 1036, "symmetry": "A1g", "relative_intensity": null, "raman_active": true, "kinetic_energy": "B 100%", "motion": "stretches B–B"}, {"frequency_cm-1": 1061, "symmetry": "Eg", "relative_intensity": null, "raman_active": true, "kinetic_energy": "B 100%", "motion": "stretches B–B"}]}, "ground_state": {"method": "r²SCAN", "program": "dft", "energy_above_hull_meV_per_atom": 0, "magnetic_order": "none"}, "notes_on_the_results": {"notes": ["The second strongest line, at 342 cm⁻¹, is 99% as strong as the strongest, so a small error could make them change places.", "The Born charges, as means over directions and each element's atoms, are −0.15 for B and 0.91 for P."]}, "run_times": {"this_property": ["r²SCAN DFPT Γ-point phonons, permittivity and Born charges with their ground state (14 atoms, 5×5×5 k-mesh, 5×5×5 k-mesh for the density and further k-points of its own for the field's response): 17 s on 16 vCPUs (AMD EPYC)."]}}